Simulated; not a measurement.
{"formula": "ZnAl4As4Se", "space_group": "R3m", "property": "Seebeck coefficient against doping and temperature", "of": {"carriers": "holes"}, "method": {"name": "Boltzmann equation at a constant relaxation time, on r²SCAN's bands with spin–orbit coupling", "program": "The DFT code and BoltzTraP2 26.3.1", "known_error": "In our only tests with gaps over 1 eV in r²SCAN, on three oxides and TiCoSb, whose gaps reach 2.2 eV, it fell short of all 14 measured coefficients, typically by a third. Our checks add no k-points between the lines that a note describes, so a value can occasionally be off by several times what they show, above all where many bands cross near an edge, as in a supercell."}, "notes": ["Each mass is that of one parabolic band with as many holes and the same conductivity or Seebeck coefficient.", "While one sign of carrier conducts, the coefficient depends on how the relaxation time changes with energy, and not on its length. The second set of values has scattering in proportion to the density of states, which in doped crystals missed measurements by more, nearly always falling short, and sometimes had the wrong sign.", "Doping only moves the Fermi level in the static crystal's bands, which is crude at 10²¹ per cm³. Phonon drag and polarons are left out, and whether the crystal can be so doped or so heated isn't calculated.", "The remaining notes are on the crystal's structure and ground state.", "The gap in r²SCAN is typically 20 to 30% too narrow, by our tests."], "caution": "Some of these results are doubtful; see the notes after them.", "values": {"net_doping_per_cm3": [1e+18, 1e+19, 1e+20, 1e+21], "seebeck_coefficient_microvolt_per_K": {"300 K": [435, 243, 100, 43], "600 K": [556, 360, 188, 84], "900 K": [637, 440, 256, 122]}, "seebeck_coefficient_with_scattering_by_density_of_states_microvolt_per_K": {"300 K": [377, 186, 44, 9], "600 K": [479, 283, 113, 30], "900 K": [547, 350, 168, 52]}, "seebeck_coefficient_by_axis_microvolt_per_K": {"a": {"300 K": [434, 241, 97, 35], "600 K": [550, 354, 182, 74], "900 K": [626, 430, 245, 112]}, "c": {"300 K": [502, 326, 186, 86], "600 K": [678, 481, 289, 136], "900 K": [753, 555, 358, 163]}}, "conductivity_over_relaxation_time_1e18_per_ohm_m_s": {"300 K": [0.042, 0.4, 2.8, 22], "600 K": [0.03, 0.3, 2.7, 22], "900 K": [0.026, 0.26, 2.5, 22]}, "conductivity_over_relaxation_time_by_axis_1e18_per_ohm_m_s": {"a": {"300 K": [0.062, 0.59, 4.1, 28], "600 K": [0.044, 0.43, 3.7, 28], "900 K": [0.036, 0.36, 3.4, 27]}, "c": {"300 K": [0.0025, 0.024, 0.35, 10], "600 K": [0.0041, 0.042, 0.5, 11], "900 K": [0.0064, 0.064, 0.71, 12]}}, "undoped_seebeck_coefficient_microvolt_per_K": {"900 K": -488}, "undoped_seebeck_coefficient_with_scattering_by_density_of_states_microvolt_per_K": {"900 K": -489}, "undoped_seebeck_coefficient_by_axis_microvolt_per_K": {"a": {"900 K": -439}, "c": {"900 K": -765}}, "undoped_conductivity_over_relaxation_time_1e18_per_ohm_m_s": {"900 K": 0.00014}, "undoped_conductivity_over_relaxation_time_by_axis_1e18_per_ohm_m_s": {"a": {"900 K": 0.00018}, "c": {"900 K": 6.4e-05}}, "undoped_carriers_of_each_sign_per_cm3": {"900 K": 1600000000000000.0}, "fermi_level_below_the_valence_band_top_eV": {"300 K": [-0.07, -0.01, 0.09, 0.33], "600 K": [-0.21, -0.09, 0.05, 0.31], "900 K": [-0.37, -0.19, 0.0, 0.29]}, "conductivity_mass_in_electron_masses": {"300 K": [0.67, 0.7, 0.99, 1.3], "600 K": [0.93, 0.94, 1.1, 1.3], "900 K": [1.1, 1.1, 1.1, 1.3]}, "seebeck_mass_in_electron_masses": {"300 K": [0.64, 0.64, 0.78, 1.4], "600 K": [0.81, 0.82, 0.94, 1.5], "900 K": [1.0, 1.0, 1.1, 1.5]}, "highest_power_factor_over_relaxation_time_1e10_W_per_m_K2_s": {"300 K": 4.1, "600 K": 16, "900 K": 33}, "doping_at_that_power_factor_per_cm3": {"300 K": 1e+21, "600 K": 1e+21, "900 K": 1e+21}, "seebeck_coefficient_at_that_power_factor_microvolt_per_K": {"300 K": 43, "600 K": 84, "900 K": 122}, "with_a_coefficient_of_at_least_100_microvolt_per_K": {"highest_power_factor_over_relaxation_time_1e10_W_per_m_K2_s": {"300 K": 2.9, "600 K": 14}, "doping_at_that_power_factor_per_cm3": {"300 K": 1e+20, "600 K": 6e+20}, "seebeck_coefficient_at_that_power_factor_microvolt_per_K": {"300 K": 100, "600 K": 101}}, "gap_of_these_bands_eV": 1.74}, "structure": {"cell": {"a": 4.014, "c": 49.143}, "sites": [["Zn", "3a", 0, 0, 0], ["Al", "3a", 0, 0, 0.1986], ["Al", "3a", 0, 0, 0.3984], ["Al", "3a", 0, 0, 0.5984], ["Al", "3a", 0, 0, 0.7985], ["As", "3a", 0, 0, 0.0488], ["As", "3a", 0, 0, 0.2489], ["As", "3a", 0, 0, 0.4488], ["As", "3a", 0, 0, 0.8488], ["Se", "3a", 0, 0, 0.6476]], "relaxed_in": "r²SCAN", "starting_structure": "a calculated one, made by putting other elements into a structure from the Materials Project or the Crystallography Open Database and relaxing it with the learned potential PET-OMat"}, "ground_state": {"method": "r²SCAN", "program": "dft", "energy_above_hull_meV_per_atom": 4, "magnetic_order": "none"}, "notes_on_the_results": {"notes": ["The bands have a gap of 1.74 eV, against a gap of 1.84 eV without spin–orbit coupling.", "The sums count the calculated bands' states within 1.2 eV of the band edges, with BoltzTraP2's limit on the Fermi function's argument (fd._FD_XMAX) set to 60. For the second set, our script finds the mean squared velocity at each energy in bins of 0.005 meV, on up to eight randomly shifted k-meshes.", "BoltzTraP2 interpolated the bands from 1,204 k-points that symmetry leaves distinct, and misses further points near the edges by about 1 meV. The crystal's lattice planes lie up to 16.4 Å apart, so each k-point near a band edge was put on a line of 16 across the zone, at right angles to those planes. As a check, the sums were repeated with lines of half as many, and with a Fourier series that is smoother from one line to the next, each time with other random shifts. That changes the given tables of Seebeck coefficients and conductivities by 3% or less, with a coefficient's size taken as at least 86 μV/K and at most 500.", "The undoped values hang on the gap, and the coefficient above all on the assumption that electrons and holes have the same relaxation time. At 900 K they hold only for a perfect crystal, since a real one's defects can outnumber so few carriers. At 300 and 600 K so few carriers cross the gap that they aren't given.", "The values without an axis are for grains of all orientations side by side. It can conduct under 5% as well along c as it does at best, so the coefficient there is of little use.", "The highest power factor is sought among the dopings of 10¹⁷ to 10²¹ per cm³ that give the coefficient the carriers' own sign, and leave the Fermi level within 0.5 eV of the gap. At 300, 600 and 900 K it is still rising at one of those limits. At 300 and 600 K its coefficient is under 100 μV/K in size, so the carriers' own conduction of heat would leave a poor thermoelectric."]}, "run_times": {"this_property": ["r²SCAN+SOC single point with band energies, 8 runs (10 atoms, 49 k-points): from 19 s (bands at 24 k-points) to 6.9 min (bands at 205 k-points) on 16 vCPUs, summing to 15 min.", "BoltzTraP2, band interpolation and Boltzmann transport, 3 runs (10 atoms, 26 bands): from 48 s (612 irreducible k-points) to 1.8 min (1,204 irreducible k-points) on 4 vCPUs (AMD EPYC), summing to 3.6 min.", "Together these used 4.3 vCPU-hours."]}}